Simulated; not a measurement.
{"formula": "K2PuF7", "space_group": "C2/c", "property": "relaxed structure and formation energy", "method": {"name": "r²SCAN+U (U = 1 eV on Pu)", "program": "dft", "known_error": "On 18 oxides and halides of Np and Pu in our tests, each left out of the fit of its elements' energies, it missed measured formation enthalpies by 0.04 eV per atom on average, but, partly against estimated enthalpies, it put some halides 0.05 to 0.27 too low."}, "notes": ["The values with spin–orbit coupling rest on a further run, with no atom moved and the spins started along c. All the others leave it out.", "The hull is built from a list of measured and predicted phases of these elements, in the same method. Most of those were relaxed by a learned potential and then loosely by DFT, which in a few left the potential's cell as it was.", "The energies of the metals with a U, and of O₂, F₂ and Cl₂, each have a shift that is fitted to measured formation enthalpies.", "The density takes Pu's mass number as 244.", "A label such as F1 counts that element's sites, in the structure's order.", "The formation energy is relative to bcc K, Pu's fitted energy and F₂'s fitted energy.", "Our list of phases has no other structure of this formula, so none was compared.", "The moments on plutonium are the spins alone, without the orbital moment, which opposes the spin and is usually as large or larger. The real moments on plutonium, and their order, may be quite different, or they may vanish.", "Plutonium has no stable isotope, so this crystal is radioactive.", "The formation energy isn't corrected for spin–orbit coupling.", "In our tests on NpO₂ and PuO₂, the gap in r²SCAN+U was 0.9 to 1.4 eV too narrow (against the measured gaps in McCleskey et al., J. Appl. Phys. 113, 013515, 2013).", "With spin–orbit coupling a gap in r²SCAN+U is usually too narrow, so it needn't be nearer the real one than the gap without.", "r²SCAN+U can choose the wrong magnetic order, or give one to a crystal that really has none."], "caution": "Some of these results are doubtful; see the notes after them.", "structure": {"cell": {"a": 13.671, "b": 6.65, "c": 8.045, "beta": 125.49}, "sites": [["K", "8f", 0.1767, 0.0132, 0.246], ["Pu", "4e", 0, 0.5328, 0.25], ["F", "4e", 0, 0.8556, 0.25], ["F", "8f", 0.0778, 0.3684, 0.0691], ["F", "8f", 0.1131, 0.2816, 0.4328], ["F", "8f", 0.1779, 0.383, 0.8589]], "relaxed_in": "r²SCAN+U (U = 1 eV on Pu)", "before_relaxation": {"source": "a calculated one from the Alexandria database", "space_group": "C2/c", "cell": {"a": 13.95, "b": 6.818, "c": 8.415, "beta": 126.35}, "sites": [["K", "8f", 0.1792, 0.0251, 0.2608], ["Pu", "4e", 0, 0.5489, 0.25], ["F", "4e", 0, 0.866, 0.25], ["F", "8f", 0.0778, 0.3661, 0.055], ["F", "8f", 0.112, 0.2976, 0.4213], ["F", "8f", 0.1752, 0.3764, 0.8424]]}}, "values": {"formation_energy_eV_per_atom": -3.316, "energy_above_hull_meV_per_atom": 4, "band_gap_eV": 1.74, "gap_is_direct": false, "least_direct_gap_eV": 1.76, "density_g_per_cm3": 5.08, "volume_Å3_per_atom": 14.89, "magnetic_order": "ferromagnetic", "kind_of_order_is_decided_in_this_method": false, "net_moment_μB_per_formula_unit": 3.0, "band_gap_with_spin_orbit_eV": 1.51, "dimensions_of_bonding": 3, "is_polar": false, "nearest_neighbours_Å": {"Pu–F": 2.13, "K–F": 2.65}, "neighbours": {"K": "10 F (9 at 2.65 to 2.93 and 1 at 3.37 Å) [2 more F at 3.79 to 3.84 Å]", "Pu": "9 F at 2.13 to 2.50 Å", "F1": "1 Pu at 2.15 Å and 4 K (2 at 2.65 and 2 at 3.37 Å)", "F2": "2 Pu at 2.23 and 2.50 Å and 2 K at 2.68 and 2.93 Å", "F3": "1 Pu at 2.17 Å and 3 K (1 at 2.78, 1 at 2.86 and 1 at 2.90 Å)", "F4": "1 Pu at 2.13 Å and 3 K (1 at 2.66, 1 at 2.73 and 1 at 2.78 Å)"}, "shortest_distances_of_other_pairs_Å": {"K–K": 3.86, "K–Pu": 3.91}, "lowest_mixture_of_other_formulas": [{"formula": "K3PuF8", "space_group": "I4/mmm", "share_of_atoms": 0.6, "formation_energy_eV_per_atom": -3.307, "structure_is_from": "OQMD"}, {"formula": "KPuF6", "space_group": "R-3m", "share_of_atoms": 0.4, "formation_energy_eV_per_atom": -3.342, "structure_is_from": "OQMD"}], "energy_above_that_mixture_meV_per_atom": 4}, "notes_on_the_results": {"notes": ["DFT reaches this structure both by itself and after a learned potential has taken the relaxation's first steps. No distortion of lower symmetry was looked for, except any that an order of spins or orbitals brings, so the crystal may be unstable against one.", "The lowest orders that were compared lie within 1 meV per magnetic atom of each other, so in this method the crystal would order only below about 10 K, if at all, unless other pairs of spins couple more strongly.", "Through its 9 F, Pu shares edges with 2 Pu. That count leaves out K.", "The relaxed crystal is itself among the listed phases, one from Alexandria.", "The magnetic order is undecided, since the lowest states are too close to rank with confidence.", "The gap depends on the order: in r²SCAN+U and on the same k-points, another state, with opposed spins and no net moment, has a gap that is 0.07 eV wider.", "Occupations of the f shells' natural orbitals, out of 1 for each spin, with U = 1 eV on Pu: Pu, majority 0.98 × 3, 0.23, 0.21, 0.18, 0.13 and minority 0.15, 0.14, 0.13, 0.11, 0.08, 0.07, 0.05. These 5f orbitals are found without spin–orbit coupling, which would mix them, so the real states are combinations of them.", "The electrons with a U may settle in several states, and this is the lowest that a search found in this cell.", "The band gap is indirect, from Γ to the zone-boundary point k = (1, 0, 0). Both edges of the gap belong to the majority spin. The least direct gap within one spin lies at Γ. Here k is in the reciprocal axes of the conventional cell."]}, "run_times": {"relaxation_and_ground_state": ["The learned potential PET-OMat, first guess at the structure, which DFT may not use (20 atoms): 11 s on 4 vCPUs (AMD EPYC).", "r²SCAN+U single point, 14 runs (spin-polarised): from 31 s (20 atoms, 36 k-points) to 6.4 min (40 atoms, 72 k-points) on 16 vCPUs, summing to 19 min.", "r²SCAN+U single point, 9 runs (20 atoms): from 29 s (24 k-points, spin-polarised, light settings) to 90 s (36 k-points, spin-polarised) on 4 vCPUs, summing to 7.8 min.", "r²SCAN+U search for the lowest filling of the orbitals, 3 runs (20 atoms, spin-polarised, light settings): from 46 s (16 k-points) to 2.8 min (12 k-points) on 4 vCPUs, summing to 5.0 min.", "r²SCAN+U relaxation, 3 runs (20 atoms, spin-polarised): from 51 s (36 k-points, 2 steps) to 7.4 min (36 k-points, 20 steps) on 16 vCPUs, summing to 9.1 min.", "r²SCAN+U single point with band energies, 3 runs (20 atoms, spin-polarised): from 10 s (24 k-points, bands at 16 k-points) to 1.7 min (144 k-points, bands at 84 k-points) on 16 vCPUs, summing to 2.6 min.", "r²SCAN+U+SOC single point with band energies, 2 runs (20 atoms, 24 k-points): 94 s (bands at 16 k-points) and 8.8 min (with a search for the band edges over many further k-points) on 16 vCPUs (Intel Xeon).", "Together these used 12 vCPU-hours."]}}